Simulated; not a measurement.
{"formula": "Ba2TiS4", "space_group": "P2_1/m", "property": "point defect", "of": {"defect": "P on S's site", "site": ["S", "2e", 0.63, 0.25, 0.9462]}, "method": {"name": "HSE06 supercell at one k-point, with the atoms held where r²SCAN+rVV10 left them after a search in PBEsol, and corrected for its size", "program": "VASP 6.6.1, with our DFT code for the band gap and the permittivities, and pydefect 0.10.1 for the correction"}, "notes": ["Charges from +3 to −1 were calculated, in a supercell of 56 atoms whose images lie 11.5 Å apart. There, at one mean-value k-point, away from Γ, VASP relaxed 18 defect structures with PBEsol, and then, with r²SCAN+rVV10, the best at each charge that the defect held. A relaxation stops, often at its first step in the second functional, once it is predicted to gain under 4 meV more in the first or 8 meV in the second, and that gain is counted. One that runs out of steps may have up to 50 meV left. The size correction (after Kumagai and Oba) uses a static permittivity of 9.8 to 15.8 by axis. Of three sites it is on the one that is lowest at a charge of −1, by 0.07 and 0.13 eV in PBEsol. Its other charges were started only there, and on another site its levels may differ.", "Only the nearest neighbours are listed, so longer bonds may be left out.", "The remaining notes are on the crystal's structure and ground state.", "The gap in r²SCAN+rVV10 is typically 20 to 30% too narrow, by our tests."], "caution": "Some of these results are doubtful; see the notes after them.", "values": {"host_band_gap_eV": 3.3, "stable_charges": [3, 1, -1], "transition_levels": [{"charges": "+3/+1", "above_valence_band_eV": 0.75, "below_conduction_band_eV": 2.55}, {"charges": "+1/-1", "above_valence_band_eV": 1.67, "below_conduction_band_eV": 1.63}]}, "structure": {"cell": {"a": 6.809, "b": 6.763, "c": 8.972, "beta": 109.54}, "sites": [["Ba", "2e", 0.2054, 0.25, 0.0388], ["Ba", "2e", 0.299, 0.25, 0.5794], ["Ti", "2e", 0.791, 0.25, 0.2116], ["S", "2e", 0.5777, 0.25, 0.3582], ["S", "2e", 0.63, 0.25, 0.9462], ["S", "4f", -0.0097, 0.0059, 0.7241]], "relaxed_in": "r²SCAN+rVV10", "starting_structure": "a calculated one from the Alexandria database"}, "ground_state": {"method": "r²SCAN+rVV10", "program": "our DFT code", "energy_above_hull_meV_per_atom": 0, "magnetic_order": "none"}, "notes_on_the_results": {"notes": ["VASP then ran HSE06 on five of the defect's structures and on the perfect cell, with the atoms held. Those are the states that were stable in r²SCAN or might become so, and the hybrid hasn't tested any other charge. The valence-band top is the perfect cell's highest level, moved by r²SCAN's step from its k-point to the true top, and the gap of 3.3 eV is HSE06's by our DFT code.", "As the Fermi level rises through the gap, the defect's charge goes from +3 to +1, then −1. (+3/+1) lies 0.75 eV above the valence-band top and 2.55 eV below the conduction-band bottom. It takes more than one electron at once (negative U), and there the charge +2 lies 0.34 eV higher. (+1/−1) lies 1.67 eV above the valence-band top and 1.63 eV below the conduction-band bottom. It takes more than one electron at once (negative U), and there the charge 0 lies 0.24 eV higher.", "Counting from the valence-band top, the study from r²SCAN+rVV10's energies, in the same gap, has (+3/+1) at 0.65 eV; (+1/−1) at 1.52 eV.", "At a charge of −1, it has 1 Ti at 2.28 Å and 1 Ba at 3.24 Å, where S had 1 Ti at 2.26 Å and 1 Ba at 3.26 Å. At a charge of +1, it has 1 S at 2.21 Å and 1 Ti at 2.42 Å, where S had 1 Ti at 2.26 Å, and lies 1.0 Å off the site, and one S atom has moved 1.0 Å towards the defect's site. At a charge of +3, it has 2 S at 2.11 to 2.19 Å, where S had 1 Ti at 2.26 Å (of which 1 Ti is now 2.61 Å away), and lies 1.5 Å off the site, and 2 S atoms have moved 1.1 to 1.3 Å towards the defect's site.", "HSE06 often makes so wide a gap too narrow, by a few tenths of an eV or, in the widest, by over 2 eV, so levels may lie further from one edge or both than is given, and one just inside the true gap may be missed.", "Another form of this crystal is 3 meV per atom lower, so this one may be unstable to a distortion that this supercell can't hold."], "on_the_method": {"known_error": "Only two deep acceptors' levels were checked, which were 0.06 and 0.13 eV deeper than measured."}}, "run_times": {"this_property": ["Our DFT code, r²SCAN single point, 2 runs (14 atoms): 12 s (24 k-points) and 25 s (96 k-points) on 4 vCPUs (AMD EPYC).", "Our DFT code, r²SCAN single point with band energies, 3 runs (14 atoms, 24 k-points): from 9 s (bands at 50 k-points) to 17 s (bands at 86 k-points) on 16 vCPUs (AMD EPYC), summing to 36 s.", "Our DFT code, r²SCAN single point with band energies (14 atoms, 24 k-points, bands at 10 k-points): 15 s on 4 vCPUs (AMD EPYC).", "Our DFT code, HSE06 single point with band energies (14 atoms, 24 k-points, bands at 3 k-points): 2.7 min on 16 vCPUs (AMD EPYC).", "Our DFT code, r²SCAN single point with band energies (14 atoms, 72 k-points, bands at 4 k-points): 21 s on 4 vCPUs (Intel Xeon).", "Our DFT code, r²SCAN DFPT Γ-point phonons, permittivity and Born charges with their ground state (14 atoms, 40 k-points, further k-points of its own for the field's response): 42 s on 16 vCPUs (AMD EPYC).", "pydefect, finite-size charge corrections, 23 runs: 2 to 4 s each on 4 vCPUs, summing to 59 s.", "Its runs, timed or not, include those on the perfect crystal, and the semilocal search for the defect's structures."]}}